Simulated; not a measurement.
{"material": "amorphous La₅₅Zr₃₇Y₈ oxynitride with 39% N", "family": "amorphous high-κ oxides", "design": {"base": "La", "second": "Y", "second_percent": 8, "third": "Zr", "third_percent": 37, "fourth": null, "fourth_percent": 0, "nitrogen": 39}, "nominal_atomic_percent": {"La": 22.82, "N": 22.82, "O": 35.69, "Y": 3.32, "Zr": 15.35}, "method": "One cell of this glass, which learned potentials quenched from the melt and DFT then relaxed. One cell's values scatter about the glass's. Springs kept the hot anions from pairing. So fast a quench leaves more disorder than a real glass has, and the composition may really crystallise or unmix. VASP then calculated the cells in r²SCAN+rVV10 at one k-point, without spin. A cell counts as relaxed if no force is over 0.15 eV/Å. A learned potential proposes how the ions follow a strain or a field, and directions in which it slides are pinned. That can leave one cell's modulus a fifth too high. The moduli are Voigt's averages, an upper bound. Neighbours are counted within 1.32 times the cation's usual distance to its three nearest anions, and their means are over the cations. The mean bond length averages each kind of bond's median. The formation energy is from the elements' crystals and molecules, whose runs had their own cutoff and k-meshes, with no correction. The electrons' responses are plain r²SCAN's. The spectrum is of independent electrons on a finer mesh, with the empty bands raised by HSE06's shift. Tauc's line is fitted where α is 30,000 to 200,000 per cm, and no gap is given where it ends well below the cells' lowest transitions. The index is at 633 nm, from ε∞ in a finite field, with that spectrum's dispersion.", "check_against_measurements": {"summary": "Against measurements on dense films and bulk glasses of oxides and oxynitrides, this method's mean error, and its root-mean-square error in a change, were: density 1% low and 5% (45 cases); Young's modulus 18% low and 21% (29 cases); index 1% high and 3% (34 cases); dielectric constant κ 3% low and 37% (76 cases); Tauc gap 13% low and 23% (31 cases, and 1 with no value). Over amorphous materials of all sorts, they were 1% high and 2% for 50 bond lengths, and 1% high and 13% for 53 coordination numbers. No formation energy or thermal conductivity was compared.", "properties": {"density": {"bar": "met", "least_change_taken_as_resolved": "12%"}, "Young's modulus": {"bar": "missed, with an error in a change of 21% (23% among films), against a bar of 11% and 64% for predicting no change", "least_change_taken_as_resolved": "26%"}, "refractive index": {"bar": "missed, with an error in a change of 4.1% among films, against a bar of 3.5% and 19% for predicting no change", "least_change_taken_as_resolved": "7%"}, "dielectric constant κ": {"bar": "missed, with an error in a change of 37% (45% among films), against a bar of 15% and 90% for predicting no change", "least_change_taken_as_resolved": "57%"}, "Tauc gap": {"bar": "missed, with an error in a change of 23%, against a bar of 9% and 39% for predicting no change", "least_change_taken_as_resolved": "26%"}, "mean bond length": {"bar": "missed, with an error in a change of 2.7% among films, against a bar of 2% and 22% for predicting no change", "least_change_taken_as_resolved": "4%"}, "mean coordination number": {"bar": "missed, with an error in a change of 13% (15% among films), against a bar of 10% and 69% for predicting no change", "least_change_taken_as_resolved": "17%"}}}, "known_limit": "In the comparison with measurements, five of nine films with much La or Zr had a calculated κ of 1.6 to 1.8 times the measured one, though two of LaLuO₃ had a third too little. So a rise in κ that comes from adding either may not be real.", "atoms_in_the_cell": {"La": 23, "N": 23, "O": 36, "Y": 4, "Zr": 15}, "density_g_per_cm3": 5.763, "youngs_modulus_gpa": 89.28, "mean_coordination": 5.738, "mean_bond_length_angstrom": 2.353, "formation_energy_ev_per_atom": -2.824, "bulk_modulus_gpa": 90.332, "shear_modulus_gpa": 33.431, "failures": [], "structure_from_the_learned_potential": {"cubic_cell_side_angstrom": 11.884, "positions_angstrom": {"La": [[0.824, 3.266, 9.199], [9.237, 4.027, 11.374], [4.107, 5.983, 10.586], [0.121, 11.389, 10.088], [2.873, 0.673, 8.223], [6.36, 8.302, 5.023], [7.225, 6.401, 1.594], [5.832, 3.559, 8.689], [9.215, 9.262, 7.302], [11.79, 6.91, 9.184], [7.726, 10.599, 2.475], [1.42, 9.386, 6.462], [1.024, 10.05, 1.517], [3.412, 3.388, 5.336], [11.724, 3.637, 3.327], [10.468, 7.569, 0.404], [2.193, 1.603, 0.665], [9.697, 4.223, 7.214], [6.991, 1.526, 5.873], [7.521, 6.824, 9.331], [5.515, 9.04, 11.613], [6.31, 0.8, 11.404], [8.837, 10.185, 10.758]], "N": [[1.908, 5.473, 4.366], [5.177, 7.695, 2.526], [3.183, 9.369, 0.318], [10.748, 5.043, 5.081], [4.306, 8.483, 9.368], [6.604, 10.549, 10.154], [0.024, 5.797, 1.827], [9.309, 1.601, 6.909], [4.0, 1.197, 4.701], [11.836, 4.981, 7.811], [6.919, 8.746, 7.467], [4.942, 4.535, 3.415], [11.65, 7.721, 5.221], [2.27, 11.517, 6.088], [8.03, 0.535, 1.012], [7.206, 3.983, 1.101], [0.19, 9.218, 11.204], [7.687, 6.356, 4.095], [2.04, 7.14, 7.313], [2.402, 8.104, 2.976], [5.242, 11.827, 7.366], [1.857, 6.779, 10.604], [10.117, 2.639, 1.768]], "O": [[0.21, 1.12, 8.148], [4.618, 1.724, 1.032], [9.708, 11.151, 8.702], [7.754, 3.357, 4.635], [4.143, 9.18, 6.505], [7.001, 0.746, 3.742], [8.748, 6.168, 11.65], [1.803, 2.285, 2.948], [11.252, 8.502, 2.428], [6.083, 6.796, 11.355], [0.175, 1.654, 5.0], [11.331, 5.473, 10.904], [10.007, 11.203, 2.585], [1.957, 1.039, 10.285], [7.393, 1.819, 9.536], [10.274, 2.983, 9.382], [7.933, 4.657, 8.984], [5.638, 3.504, 6.301], [9.508, 8.214, 9.529], [10.996, 10.607, 6.221], [2.808, 2.907, 7.677], [1.733, 10.161, 8.804], [5.158, 10.298, 4.016], [5.143, 5.815, 8.503], [0.758, 10.742, 3.871], [8.78, 8.961, 4.852], [5.063, 6.461, 5.675], [0.294, 0.225, 0.627], [5.594, 10.757, 1.374], [9.958, 0.577, 10.901], [3.296, 5.456, 1.165], [8.273, 8.887, 0.81], [4.818, 3.735, 10.738], [1.505, 3.571, 11.519], [2.906, 11.471, 2.5], [9.145, 6.679, 6.944]], "Y": [[4.936, 0.533, 2.818], [8.004, 2.529, 2.564], [10.723, 9.812, 4.138], [5.015, 3.829, 1.12]], "Zr": [[3.674, 6.236, 3.04], [9.571, 6.722, 5.011], [10.167, 0.752, 1.103], [5.603, 9.948, 8.386], [9.235, 1.298, 8.999], [11.128, 0.715, 6.482], [4.06, 7.298, 7.424], [2.293, 8.837, 10.429], [0.713, 5.911, 6.072], [1.208, 5.437, 0.212], [0.661, 7.083, 3.324], [1.839, 0.535, 4.171], [6.372, 4.891, 4.799], [3.986, 9.351, 2.425], [4.259, 11.197, 5.699]]}}, "structure_relaxed_by_dft": {"cubic_cell_side_angstrom": 11.878, "positions_angstrom": {"La": [[0.808, 3.303, 9.226], [9.222, 3.996, 11.37], [4.078, 5.971, 10.529], [0.131, 11.401, 10.099], [2.847, 0.707, 8.212], [6.348, 8.325, 5.025], [7.259, 6.431, 1.58], [5.818, 3.532, 8.688], [9.222, 9.248, 7.317], [11.766, 6.875, 9.16], [7.7, 10.587, 2.469], [1.411, 9.382, 6.469], [1.002, 10.078, 1.541], [3.403, 3.406, 5.376], [11.744, 3.648, 3.318], [10.51, 7.546, 0.396], [2.242, 1.584, 0.655], [9.687, 4.192, 7.182], [6.99, 1.546, 5.859], [7.511, 6.796, 9.297], [5.507, 9.002, 11.64], [6.288, 0.767, 11.425], [8.852, 10.153, 10.769]], "N": [[1.897, 5.461, 4.357], [5.175, 7.714, 2.498], [3.159, 9.369, 0.33], [10.726, 5.049, 5.069], [4.289, 8.477, 9.363], [6.628, 10.496, 10.168], [0.016, 5.828, 1.801], [9.316, 1.584, 6.891], [3.982, 1.211, 4.71], [11.846, 4.962, 7.796], [6.928, 8.74, 7.472], [4.962, 4.553, 3.383], [11.629, 7.731, 5.233], [2.277, 11.489, 6.081], [8.015, 0.547, 1.017], [7.239, 3.991, 1.108], [0.19, 9.228, 11.241], [7.688, 6.378, 4.099], [2.038, 7.123, 7.297], [2.396, 8.12, 3.004], [5.196, 11.81, 7.406], [1.83, 6.779, 10.62], [10.111, 2.652, 1.752]], "O": [[0.244, 1.125, 8.146], [4.661, 1.776, 1.075], [9.708, 11.119, 8.716], [7.77, 3.371, 4.651], [4.162, 9.154, 6.468], [6.999, 0.755, 3.747], [8.78, 6.159, 11.63], [1.781, 2.29, 2.918], [11.243, 8.494, 2.445], [6.049, 6.727, 11.369], [0.234, 1.719, 5.034], [11.373, 5.394, 10.862], [10.001, 11.165, 2.534], [2.04, 0.947, 10.314], [7.392, 1.807, 9.545], [10.266, 2.953, 9.369], [7.921, 4.636, 8.917], [5.637, 3.52, 6.289], [9.523, 8.194, 9.529], [10.987, 10.606, 6.223], [2.827, 2.943, 7.679], [1.637, 10.1, 8.795], [5.162, 10.309, 4.003], [5.154, 5.809, 8.471], [0.702, 10.812, 3.868], [8.745, 8.998, 4.867], [5.037, 6.459, 5.624], [0.294, 0.246, 0.613], [5.586, 10.788, 1.347], [9.932, 0.574, 10.9], [3.287, 5.477, 1.165], [8.191, 8.85, 0.823], [4.792, 3.718, 10.705], [1.548, 3.547, 11.516], [2.891, 11.499, 2.497], [9.118, 6.647, 6.961]], "Y": [[4.933, 0.545, 2.832], [8.01, 2.536, 2.571], [10.697, 9.813, 4.143], [5.05, 3.874, 1.077]], "Zr": [[3.702, 6.235, 3.068], [9.563, 6.723, 5.03], [10.162, 0.753, 1.098], [5.613, 9.941, 8.412], [9.221, 1.27, 8.992], [11.16, 0.72, 6.472], [4.053, 7.299, 7.4], [2.243, 8.832, 10.448], [0.706, 5.912, 6.059], [1.239, 5.416, 0.223], [0.664, 7.091, 3.316], [1.845, 0.562, 4.157], [6.374, 4.906, 4.79], [3.964, 9.347, 2.425], [4.263, 11.196, 5.713]]}}, "run_times": ["melt and quench on the learned potential PET-MAD-S 1.6 (with VASP's single points, to correct its pressure), 6 runs (99 to 101 atoms): 10,000 to 10,566 s each on 4 vCPUs (AMD EPYC).", "r²SCAN+rVV10 relaxation in VASP, 6 runs (99 to 101 atoms): 1,313 to 5,251 s each on 16 vCPUs (AMD EPYC, Intel Xeon).", "r²SCAN response to a field in VASP, 4 runs (99 to 101 atoms): 3,987 to 9,285 s each on 16 vCPUs (AMD EPYC).", "r²SCAN response to a field in VASP (again, by damped steps, as the Born charges had missed their sum rule) (101 atoms): 6,909 s on 16 vCPUs (AMD EPYC).", "r²SCAN+rVV10 force constants in VASP, 4 runs (99 to 101 atoms): 1,047 to 2,132 s each on 16 vCPUs (AMD EPYC, Intel Xeon).", "r²SCAN+rVV10 elastic constants in VASP, 6 runs (99 to 101 atoms): 2,156 to 3,685 s each on 16 vCPUs (AMD EPYC, Intel Xeon).", "HSE06 levels in VASP, 4 runs (99 to 101 atoms): 425 to 1,108 s each on 16 vCPUs (AMD EPYC, Intel Xeon).", "r²SCAN optical spectrum in VASP, 4 runs (99 to 101 atoms): 1,046 to 2,014 s each on 16 vCPUs (AMD EPYC, Intel Xeon)."]}